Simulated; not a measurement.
{"formula": "Y2IrCu3Ga4", "space_group": "P-4m2", "property": "electric field gradients and quadrupole couplings", "method": {"name": "r²SCAN", "program": "dft", "known_error": "These runs use's own PAW data, which differ from the ground state's."}, "notes": ["The gradients are for atoms at rest. Vzz is the tensor's principal value of largest size. A coupling is the size of eQVzz/h, for the isotope's tabulated quadrupole moment Q (Stone, IAEA, INDC(NDS)-0833, 2021). A site's number counts its element's sites in the structure's order.", "Spin–orbit coupling is left out, which can move the gradients at and beside Ir. In our tests it moved some heavy elements' by next to nothing, and Bi's in Bi₂Se₃ by over half."], "structure": {"cell": {"a": 4.055, "c": 10.294}, "sites": [["Y", "2g", 0, 0.5, 0.2529], ["Ir", "1a", 0, 0, 0], ["Cu", "1b", 0.5, 0.5, 0], ["Cu", "2g", 0, 0.5, 0.6335], ["Ga", "1c", 0.5, 0.5, 0.5], ["Ga", "1d", 0, 0, 0.5], ["Ga", "2g", 0, 0.5, 0.8639]], "relaxed_in": "r²SCAN", "starting_structure": "a calculated one from the Alexandria database"}, "values": {"sites": {"Y": {"Vzz_1e21_V_per_m2": 1.45, "asymmetry": 0.77}, "Ir": {"Vzz_1e21_V_per_m2": -13.6, "asymmetry": 0.0, "Vzz_axis": "along c", "isotope": "191Ir", "quadrupole_coupling_size_MHz": 268, "highest_NQR_line_MHz": 134}, "Cu1": {"Vzz_1e21_V_per_m2": 2.29, "asymmetry": 0.0, "isotope": "63Cu", "quadrupole_coupling_size_MHz": 12.2, "highest_NQR_line_MHz": 6.1}, "Cu2": {"Vzz_1e21_V_per_m2": 0.3, "asymmetry": 0.1, "isotope": "63Cu", "quadrupole_coupling_size_MHz": 1.58, "highest_NQR_line_MHz": 0.79}, "Ga1": {"Vzz_1e21_V_per_m2": -4.22, "asymmetry": 0.0, "isotope": "69Ga", "quadrupole_coupling_size_MHz": 17.4, "highest_NQR_line_MHz": 8.72}, "Ga2": {"Vzz_1e21_V_per_m2": -5.14, "asymmetry": 0.0, "isotope": "69Ga", "quadrupole_coupling_size_MHz": 21.2, "highest_NQR_line_MHz": 10.6}, "Ga3": {"Vzz_1e21_V_per_m2": 5.63, "asymmetry": 0.29, "isotope": "69Ga", "quadrupole_coupling_size_MHz": 23.3, "highest_NQR_line_MHz": 11.8}}}, "ground_state": {"method": "r²SCAN", "program": "dft", "energy_above_hull_meV_per_atom": 30, "magnetic_order": "none"}, "notes_on_the_results": {"notes": ["By Löwdin's projections in the DFT code, Ir's d orbitals hold 8.13 electrons, and dxy + dx²−y² − (dxz + dyz)/2 − dz² is −0.05, with z along the axis of Vzz. These counts move charge from anions to cations, so they compare only between sites with like neighbours, and to about 0.03 electron. A positive imbalance makes Vzz more positive, but uneven p orbitals, which aren't counted, often outweigh it.", "The gradient at Ir is less sure than the known error says.", "At Y, Cu1, Cu2, Ga1, Ga2 and Ga3, a coarser mesh of k-points may change the gradient by up to a quarter, or by 0.04 × 10²¹ V/m² where it is small."]}, "run_times": {"this_property": ["r²SCAN single point with electric field gradients (10 atoms, 2,312 k-points): 2.5 min on 4 vCPUs (Intel Xeon).", "r²SCAN single point with electric field gradients on a coarser k-mesh as a check (10 atoms, 1,152 k-points): 65 s on 4 vCPUs (Intel Xeon).", "r²SCAN single point (10 atoms, 576 k-points): 50 s on 4 vCPUs (AMD EPYC).", "Together these used 18 vCPU-minutes."]}}